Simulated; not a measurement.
{"formula": "NaMo2O2(PO4)(P2O7)", "space_group": "P2_1/c", "property": "a calculation that gave no result", "of": {"calculation": "magnetocrystalline anisotropy", "settings": {"functional": "r2SCAN", "self-consistent": false}}, "method": {"name": "magnetocrystalline anisotropy, for the crystal as relaxed in r²SCAN+U (U = 2.7 eV on Mo)", "program": "dft"}, "notes": ["The remaining notes are on the crystal's structure and ground state.", "The gap in r²SCAN+U may be too narrow, but a U on Mo or W can also open a gap in a crystal that is really a metal.", "r²SCAN+U can choose the wrong magnetic order, or give one to a crystal that really has none.", "A U can give moments to a compound with one d electron that really has none, as it does the metal SrVO₃, and VO₂, whose ions really pair."], "structure": {"cell": {"a": 6.389, "b": 22.419, "c": 8.621, "beta": 126.12}, "sites": [["Na", "4e", 0.0281, 0.1332, 0.207], ["Mo", "4e", 0.252, 0.7082, 0.0375], ["Mo", "4e", 0.4447, 0.0641, 0.7195], ["P", "4e", 0.0208, 0.099, 0.8008], ["P", "4e", 0.3605, 0.2035, 0.5878], ["P", "4e", 0.4677, 0.5823, 0.3455], ["O", "4e", 0.0553, 0.6602, 0.7897], ["O", "4e", 0.0644, 0.2068, 0.4573], ["O", "4e", 0.1319, 0.0581, 0.7256], ["O", "4e", 0.1891, 0.5667, 0.7014], ["O", "4e", 0.1805, 0.7236, 0.4418], ["O", "4e", 0.2439, 0.1113, 0.0238], ["O", "4e", 0.2745, 0.0633, 0.48], ["O", "4e", 0.3107, 0.6243, 0.1789], ["O", "4e", 0.3684, 0.5772, 0.4669], ["O", "4e", 0.4269, 0.1884, 0.4456], ["O", "4e", 0.4532, 0.1539, 0.7379], ["O", "4e", 0.4921, 0.0228, 0.2181], ["O", "4e", 0.4914, 0.238, 0.1889]], "relaxed_in": "r²SCAN+U (U = 2.7 eV on Mo)", "starting_structure": "a measured one from the Crystallography Open Database"}, "ground_state": {"method": "r²SCAN+U", "program": "dft", "energy_above_hull_meV_per_atom": 0, "magnetic_order": "ferrimagnetic"}, "notes_on_the_results": {"notes": ["The anisotropy is not settled, since second variation couldn't be solved, and self-consistent runs alone aren't made for an order of so low a symmetry. The finest k-mesh has 12 points, with a smearing of 0.05 eV.", "The remaining notes are on the crystal's structure and ground state.", "Its opposed Mo moments are equal, as in an antiferromagnet, and it counts as ferrimagnetic only because no symmetry relates their sites."]}, "run_times": {"this_calculation": ["r²SCAN single point with force-theorem magnetic anisotropy, stopped by an error (76 atoms, 12 k-points, spin-polarised): 8.4 min on 16 vCPUs (Intel Xeon).", "r²SCAN single point (76 atoms, 12 k-points, spin-polarised): 74 s on 16 vCPUs (AMD EPYC).", "pymatgen, Ewald sums of magnetic dipoles: 2 s on 4 vCPUs (AMD EPYC).", "Together these used 2.6 vCPU-hours."]}}